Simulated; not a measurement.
{"formula": "Hf5TiIn2", "space_group": "I4/mmm", "property": "optical response and colour of a metal", "method": {"name": "r²SCAN", "program": "our DFT code", "known_error": "In our tests on 21 metals, its reflectance near 633 nm missed the measured one by 4 percentage points in the median, but by 19 to 28 in copper, TiN and AuAl₂, and in an earlier test by 38 in VN."}, "notes": ["The spectrum is that of independent particles, without local fields or spin–orbit coupling. The free electrons' damping isn't calculated, but taken as 0.1 eV. The transitions between bands are smeared by 0.1 eV, and their lifetimes, which would smooth peaks and dips, are left out.", "A reflectance is a flat surface's at normal incidence, and the colour is that of its mirror reflection in daylight. They and ε are means over polarisations. The film is free-standing and has that mean ε, and the sunlight is AM1.5G. The sphere is far smaller than the wavelength, and a value for a range is a mean over photon energy.", "The lowest plasmon is taken as the first energy at which ε₁ rises through zero with an ε₂ under 2, or under 5 if that zero is sharp. The strongest peak of energy loss can lie far higher. Over 8 eV ε₁ often grazes zero, so the plasmon can be many eV wide, and another zero could have counted. Its energy hasn't been tested against measurement."], "structure": {"cell": {"a": 4.346, "c": 18.174}, "sites": [["Hf", "2a", 0, 0, 0], ["Hf", "8g", 0, 0.5, 0.1203], ["Ti", "2b", 0, 0, 0.5], ["In", "4e", 0, 0, 0.2502]], "relaxed_in": "r²SCAN", "starting_structure": "a calculated one from the Alexandria database"}, "values": {"unscreened_plasma_energy_of_free_electrons_eV": 4.0, "least_unscreened_plasma_energy_over_polarisations_eV": 3.42, "polarisation_of_plasmon_and_onset": "across c", "lowest_plasmon_eV": 14.92, "interband_onset_eV": null, "reflectance_percent": {"450 nm": 47, "550 nm": 55, "633 nm": 55, "650 nm": 55}, "permittivity_at_633_nm": {"ε1": 1.6, "ε2": 23}, "interband_ε2": {"0.5 eV": 45, "0.75 eV": 26, "1 eV": 25, "1.25 eV": 27, "1.5 eV": 30, "2 eV": 23, "3 eV": 16, "5 eV": 11}, "colour_CIELAB": {"L*": 79, "a*": -2, "b*": 6, "C*": 6}, "sunlight_absorbed_by_an_opaque_piece_percent": 44, "daylight_through_a_10_nm_film_percent": 21, "width_of_hyperbolic_range_eV": 0.0, "absorption_of_a_small_sphere_in_water_um2_per_um3": {"400 to 700 nm": 14, "700 to 1350 nm": 4.8}, "mean_interband_ε2_from_800_to_2500_nm": 29}, "ground_state": {"method": "r²SCAN", "program": "our DFT code", "energy_above_hull_meV_per_atom": 45, "magnetic_order": "none"}, "repeats": [{"of": "a metal's optical spectrum", "report": ["Where the record gives no value, any figure that this repeat has for it isn't a value either.", "Optical spectrum by independent particles, in VASP with r²SCAN, on the structure that r²SCAN relaxed in our DFT code, without local fields or spin–orbit coupling. It takes from our DFT code what the highest bands add to ε₁. The free electrons' damping isn't calculated, but taken as 0.1 eV. VASP smears the transitions by 0.25 eV, against 0.1 in our DFT code, so more of the lowest ones' absorption can show at 0.5 eV.", "The free electrons' plasma energy is 3.90 eV (4.1 across c and 3.4 along c). The plasmon is given for light polarised across c, where the crystal conducts best. That polarisation's ε₁ first rises through zero at 1.06 eV, but with an ε₂ of 25 that is too damped to count as a plasmon. The lowest zero that is sharp, or has little loss, is the plasmon at 15.83 eV.", "The transitions between bands give a mean ε₂ of 49 at 0.5 eV, 27 at 1 eV, 22 at 2 eV, 16 at 3 eV and 11 at 5 eV. For light polarised across c, their ε₂ is already over 1 at 0.3 eV, the lowest energy that is looked at, so no onset is given. A clear window, in which it stays under 1 just above the plasmon, is looked for only where the plasmon lies under 5 eV.", "At 633 nm (1.96 eV) the mean ε is 0.81 + 23i, which carries no surface plasmon at this wavelength, so that the quality −ε₁/ε₂ counts as 0, and a flat surface reflects 55%, as a mean over polarisations.", "It reflects 49% at 450 nm, 54% at 550 nm and 56% at 650 nm. In daylight that is a lightness L* of 78, with a* = −1 (red is positive and green negative) and b* = 5 (yellow is positive and blue negative), for a chroma of 5.", "An opaque piece absorbs 44% of sunlight (AM1.5G), and a free film 10 nm thick, with its ε averaged over directions, would pass 22% of daylight.", "A sphere of it in water, far smaller than the wavelength, has a cross-section for absorption, in μm² for each μm³, of 14 from 400 to 700 nm and 4.8 from 700 to 1350 nm, as means over photon energy. It has no strong, clear peak between 0.5 and 5 eV, but rises to 49 by 5 eV. The sphere's plasmon needs ε₁ near −3.5 and a small ε₂.", "From 800 to 2500 nm the transitions between bands give a mean ε₂ of 31. Within that range their ε₂ is 49 at 0.5 eV, 31 at 0.75 eV, 27 at 1 eV, 28 at 1.25 eV and 29 at 1.5 eV.", "From 3.19 eV to 4.27 eV, ε₁ is negative for one polarisation and positive for another, and that is the widest of several such stretches. But to count as hyperbolic it has to be larger in size than ε₂ in both, and no such range is 0.05 eV wide. Within that stretch it comes nearest at 3.86 eV, where ε is −1.9 + 14i across c and 1.6 + 12i along c.", "These values are from the mean of the spectra on several k-meshes, whose plasma energies are 3.8, 3.9 and 4.0 eV."]}], "notes_on_the_results": {"notes": ["The free electrons' plasma energy is 4.00 eV (4.3 across c and 3.4 along c). The plasmon is given for light polarised across c, where the crystal conducts best. That polarisation's ε₁ first rises through zero at 1.04 eV, but with an ε₂ of 23 that is too damped to count as a plasmon. The lowest zero that is sharp, or has little loss, is the plasmon at 14.92 eV.", "For light polarised across c, the ε₂ of the transitions between bands is already over 1 at 0.3 eV, the lowest energy that is looked at, so no onset is given. A clear window, in which it stays under 1 just above the plasmon, is looked for only where the plasmon lies under 5 eV.", "At 633 nm, depending on the polarisation, it reflects 56% across c and 54% along c, a contrast of 2 points.", "The absorption of a small sphere of it in water has no strong, clear peak between 0.5 and 5 eV, but rises to 47 μm² per μm³ by 5 eV. The sphere's plasmon needs ε₁ near −3.5 and a small ε₂.", "From 3.16 eV to 4.27 eV, ε₁ is negative for one polarisation and positive for another, and that is the widest of several such stretches. But to count as hyperbolic it has to be larger in size than ε₂ in both, and no such range is 0.05 eV wide. Within that stretch it comes nearest at 3.96 eV, where ε is −2.1 + 13i across c and 1.8 + 12i along c."]}, "run_times": {"this_property": ["Our DFT code, r²SCAN single point with independent-particle optics (8 atoms, 400 k-points, 200-point k-mesh for the optics, 165 bands, k·p interpolation between the k-points): 1.7 min on 4 vCPUs (Intel Xeon)."]}}